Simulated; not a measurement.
{"formula": "Sr2MnHfO6", "space_group": "I4/m", "property": "refractive index and optical absorption", "method": {"name": "r²SCAN+U by independent particles, moved to HSE06's gap, without excitons, local fields, phonons or spin–orbit coupling", "program": "dft", "known_error": "We have no test on magnets, and in our tests on 54 other crystals with direct gaps over 1.2 eV, it missed the refractive index measured below the gap by 3% on average."}, "notes": ["In a magnet one shift for all transitions is crude, and those within an ion's own shell, which colour many such crystals, are missing.", "The onsets share the error of HSE06's gap. In our tests on 44 magnetic insulators of 3d metals, HSE06 missed the measured gap, mostly an edge of absorption, by 0.7 eV on average, and was usually too wide.", "The remaining notes are on the crystal's structure and ground state.", "In our tests on oxides, the gap in r²SCAN with a U missed measured ones by 0.5 eV on average, and was about as often too wide as too narrow.", "r²SCAN+U can choose the wrong magnetic order, or give one to a crystal that really has none."], "caution": "The crystal's structure or ground state is in some doubt; see the notes after the results.", "structure": {"cell": {"a": 5.566, "c": 7.919}, "sites": [["Sr", "4d", 0, 0.5, 0.25], ["Mn", "2a", 0, 0, 0], ["Hf", "2b", 0, 0, 0.5], ["O", "4e", 0, 0, 0.2404], ["O", "8h", 0.2144, 0.266, 0]], "relaxed_in": "r²SCAN+U (U = 1.7 eV on Mn)", "starting_structure": "a calculated one, made by putting other elements into a structure from the Materials Project or the Crystallography Open Database and relaxing it with the learned potential PET-OMat"}, "values": {"refractive_index_at_long_wavelengths": 2.17, "electronic_permittivity": 4.71, "refractive_index_at_589_nm": 2.25, "birefringence_at_long_wavelengths": 0.002, "birefringence_at_589_nm": 0.001, "abbe_number": 19, "onset_of_direct_absorption_at_1_per_μm_eV": 3.81, "onset_above_band_gap_eV": 0.35, "onset_of_direct_absorption_at_10_per_μm_eV": 3.95, "direct_absorption_at_589_nm_per_μm": 0, "efficiency_of_an_ideal_solar_cell_0.5_μm_thick_by_direct_absorption_percent": 0.3}, "ground_state": {"method": "r²SCAN+U", "program": "dft", "energy_above_hull_meV_per_atom": 0, "magnetic_order": "antiferromagnetic"}, "notes_on_the_results": {"notes": ["Every transition is moved up by 1.15 eV, which makes the least direct gap 3.46 eV, as in HSE06. That is also its band gap.", "The transition across r²SCAN+U's least direct gap is forbidden or nearly so: its Kane energy 2|p|²/m is under 0.01 eV. The first transition at that point whose mean Kane energy is 1 eV or more lies 0.37 eV higher.", "Direct absorption that is under 1 per μm, but can still matter in a thick piece, begins at the least direct gap of 3.46 eV.", "Some polarisation reaches 1 per μm at 3.79 eV, and at 3.89 eV all of them do, a spread of 0.09 eV. By axis, it is first reached at 3.79 eV across c and 3.89 eV along c.", "Up to 10 eV, the mean ε₂, smoothed, has peaks of 3.3 at 4.3 eV, 5.2 at 5.3 eV, 3.7 at 6.6 eV and 6.9 at 8.4 eV.", "The remaining notes are on the crystal's structure and ground state.", "In rougher runs, whose k-points may differ, another magnetic order has nearly the lowest one's energy, and a gap in r²SCAN+U that is about 0.4 eV wider."]}, "run_times": {"this_property": ["HSE06 single point with band energies (20 atoms, 32 k-points, bands at 2 k-points, spin-polarised): 47 s on 16 vCPUs (AMD EPYC).", "r²SCAN+U single point with independent-particle optics, 2 runs (20 atoms, 150 k-points, spin-polarised): 33 s (1 k-point for the optics, 68 empty bands) and 17 min (96 empty bands) on 16 vCPUs (AMD EPYC).", "Together these used 4.8 vCPU-hours."]}}